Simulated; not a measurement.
{"formula": "Pr2GeBr2", "space_group": "P-3m1", "property": "relaxed structure and formation energy", "method": {"name": "r²SCAN+rVV10", "program": "our DFT code", "known_error": "On layered crystals in our tests, it missed measured formation enthalpies by 0.08 eV per atom and volumes by 1.9% on average. Its competing phases and elements may have used any of our builds. Put on one zero, their energies agreed within 0.13 meV per atom in nine of ten, but about one magnetic run in fifty ended in another state."}, "notes": ["A learned potential took the relaxation's first steps, and DFT finished it. No distortion of lower symmetry was looked for, except any that an order of spins or orbitals brings, so the crystal may be unstable against one.", "The hull is built from a list of measured and predicted phases of these elements, in the same method. Most of those were relaxed by a learned potential and then loosely by DFT, which in a few left the potential's cell as it was.", "The formation energy is relative to double hcp Pr, diamond Ge and solid Br₂.", "Our list of phases has no other structure of this formula, so none was compared.", "Pr is calculated as trivalent, with its 4f electrons held in the core, so their moment and levels are left out. Its PAW file is pslibrary's, regenerated with an added f projector that was set by agreement with VASP.", "Holding 4f in the core leaves false steps in formation energy from one lanthanide to the next. The energy above the hull mostly cancels these steps. A frozen 4f shell overstates the lanthanides' contraction. In our r²SCAN tests against measured cells, insulators' volumes were typically 2% too large with Pr or Nd and 1 to 2% too small with Dy to Tm, against 0.5% too large with Y, La or Lu."], "caution": "Some of these results are doubtful; see the notes after them.", "structure": {"cell": {"a": 4.317, "c": 9.927}, "sites": [["Pr", "2d", "1/3", "2/3", 0.1694], ["Ge", "1a", 0, 0, 0], ["Br", "2d", "1/3", "2/3", 0.6514]], "relaxed_in": "r²SCAN+rVV10", "before_relaxation": {"source": "a calculated one, made by putting other elements into a structure from the Materials Project or the Crystallography Open Database and relaxing it with the learned potential PET-OMat", "space_group": "P-3m1", "cell": {"a": 4.335, "c": 10.494}, "sites": [["Pr", "2d", "1/3", "2/3", 0.1611], ["Ge", "1a", 0, 0, 0], ["Br", "2d", "1/3", "2/3", 0.669]]}}, "values": {"formation_energy_eV_per_atom": -1.675, "energy_above_hull_meV_per_atom": 0, "band_gap_eV": 0.26, "gap_is_direct": false, "least_direct_gap_eV": 0.5, "density_g_per_cm3": 5.33, "volume_Å3_per_atom": 32.05, "magnetic_order_without_4f_moments": "none", "dimensions_of_bonding": 2, "is_polar": false, "nearest_neighbours_Å": {"Pr–Ge": 3.01, "Pr–Br": 3.06}, "neighbours": {"Pr": "3 Ge at 3.01 Å and 3 Br at 3.06 Å", "Ge": "6 Pr at 3.01 Å [octahedron]", "Br": "3 Pr at 3.06 Å"}, "lowest_mixture_of_other_formulas": [{"formula": "Pr6Ge3Br5", "space_group": "C2/m", "share_of_atoms": 0.778, "formation_energy_eV_per_atom": -1.615, "structure_is_by_analogy": true}, {"formula": "PrBr3", "space_group": "P6_3/m", "share_of_atoms": 0.133, "formation_energy_eV_per_atom": -2.19, "structure_is_from": "the Materials Project"}, {"formula": "Pr3Ge3Br2", "space_group": "C2/m", "share_of_atoms": 0.089, "formation_energy_eV_per_atom": -1.365, "structure_is_by_analogy": true}], "energy_above_that_mixture_meV_per_atom": -5}, "notes_on_the_results": {"notes": ["With a gap as narrow as this crystal's, r²SCAN+rVV10 can put the wrong valley lowest, as it does in Ge.", "Through its 3 Br, Pr shares corners with 6 Pr (Pr–Br–Pr 90°). That count leaves out Ge.", "The strongest bonds, judged by their lengths, form layers, and the shortest contact between those is Br–Br at 3.91 Å.", "No moments survive from a start with parallel spins.", "The band gap is indirect, from Γ to M. The least direct gap lies at M.", "In r²SCAN+rVV10, a gap as narrow as this crystal's is often half the real one, or less."]}, "run_times": {"relaxation_and_ground_state": ["The learned potential PET-OMat, first guess at the structure, which DFT may not use (5 atoms): 15 s on 4 vCPUs (Intel Xeon).", "Our DFT code, r²SCAN+rVV10 single point, 4 runs (5 atoms): from 6 s (72 k-points, light settings) to 10 s (81 k-points, spin-polarised) on 4 vCPUs (Intel Xeon), summing to 33 s.", "Our DFT code, r²SCAN+rVV10 relaxation, 3 runs (5 atoms): from 8 s (144 k-points, 2 steps) to 15 s (243 k-points, 5 steps) on 4 vCPUs (Intel Xeon), summing to 37 s.", "Our DFT code, r²SCAN+rVV10 single point with band energies, 2 runs (5 atoms, 196 k-points): 10 s (bands at 21 k-points) and 11 s (bands at 113 k-points) on 4 vCPUs (Intel Xeon).", "Together these used 7.1 vCPU-minutes."]}}